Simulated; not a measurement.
{"formula": "Ni5ZnGa2", "space_group": "Cmmm", "property": "plasma frequency and Fermi velocity", "method": {"name": "r²SCAN", "program": "The DFT code and BoltzTraP2 26.3.1", "known_error": "In our tests on 28 metals, its plasma frequencies missed the measured ones by 13% in the median and were mostly too high, most of all in the magnets Fe and FeSn, at 1.7 and 2.6 times the measured."}, "notes": ["BoltzTraP2 interpolated the bands from 7058 irreducible k-points. The sums over the Fermi surface are at 300 K, without spin–orbit coupling. The plasma frequency is Drude's, unscreened. All electrons are taken to have one mean free path λ, which isn't calculated. Correlations that make electrons heavier are left out."], "structure": {"cell": {"a": 6.735, "b": 7.362, "c": 3.672}, "sites": [["Ni", "2a", 0, 0, 0], ["Ni", "4e", 0.25, 0.25, 0], ["Ni", "4h", 0.2644, 0, 0.5], ["Zn", "2b", 0.5, 0, 0], ["Ga", "4j", 0, 0.2287, 0.5]], "relaxed_in": "r²SCAN", "starting_structure": "a calculated one, made by putting other elements into a structure from the Materials Project or the Crystallography Open Database and relaxing it with the learned potential PET-OMat"}, "values": {"plasma_frequency_eV": 3.16, "rms_fermi_velocity_1e5_m_per_s": 4.04, "resistivity_times_mean_free_path_1e-16_ohm_m2": 22.3, "lowest_plasma_frequency_eV": 2.63, "highest_plasma_frequency_eV": 3.88, "resistivity_times_mean_free_path_along_best_axis_1e-16_ohm_m2": 16.4, "resistivity_times_mean_free_path_along_worst_axis_1e-16_ohm_m2": 30.6}, "ground_state": {"method": "r²SCAN", "program": "dft", "energy_above_hull_meV_per_atom": 0, "magnetic_order": "none"}, "notes_on_the_results": {"notes": ["The plasma frequency is 3.88 eV along a, 2.83 along c and 2.63 along b, with a root mean square of 3.16. On their own k-mesh, these sums have 0.27 states per eV and atom at the Fermi level.", "The resistivity times λ is 16.4 × 10⁻¹⁶ Ω m² along a, 24.3 along c and 30.6 along b, with a harmonic mean of 22.3."]}, "run_times": {"this_property": ["r²SCAN single point with band energies (8 atoms, 512 k-points, bands at 144 k-points): 18 s on 4 vCPUs (AMD EPYC).", "r²SCAN single point with band energies, 13 runs (8 atoms, 512 k-points): from 10 s (bands at 320 k-points) to 26 s (bands at 1,411 k-points) on 16 vCPUs (AMD EPYC), summing to 3.4 min.", "BoltzTraP2, band interpolation and Boltzmann transport, 4 runs (8 atoms, 5 bands): from 4 s (144 irreducible k-points) to 36 s (2,477 irreducible k-points) on 4 vCPUs (Intel Xeon), summing to 53 s.", "BoltzTraP2, band interpolation and Boltzmann transport (8 atoms, 5 bands, 7,058 irreducible k-points): 3.4 min on 32 vCPUs (AMD EPYC).", "Together these used 2.8 vCPU-hours."]}}